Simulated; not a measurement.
{"formula": "Ba2OS", "space_group": "Pmn2_1", "property": "piezoelectric response", "method": {"name": "r²SCAN+rVV10, from the Berry phases and stresses of strained cells, the Born charges and the vibrations at Γ, at 0 K, with the response to a field in r²SCAN", "program": "dft", "known_error": "In our tests of r²SCAN on three crystals like wurtzite, d₃₃ was 2 to 20% from the measured one, and a soft crystal's coefficients, or those whose electrons' and atoms' parts largely cancel, can be much further off."}, "notes": ["The coefficients are the independent ones of one domain, in Voigt's notation, with x along a and y in the plane of a and b. e is for a held strain, and d for a free crystal. Both change sign in the inverted crystal.", "The remaining notes are on the crystal's structure and ground state.", "The gap in r²SCAN+rVV10 is typically 20 to 30% too narrow, by our tests."], "structure": {"cell": {"a": 4.083, "b": 8.37, "c": 6.304}, "sites": [["Ba", "2a", 0, 0.0867, 0], ["Ba", "2a", 0, 0.6505, 0.0547], ["O", "2a", 0, 0.1193, 0.5964], ["S", "2a", 0, 0.6364, 0.5616]], "relaxed_in": "r²SCAN+rVV10", "starting_structure": "a calculated one from the Open Quantum Materials Database"}, "values": {"largest_longitudinal_e_C_per_m2": 1.0, "largest_longitudinal_d_pC_per_N": 17.7, "largest_shear_d_pC_per_N": 20.3, "size_of_hydrostatic_d_pC_per_N": 6.5, "largest_longitudinal_g_mV_m_per_N": 131, "largest_thickness_coupling_k2_percent": 10.2, "largest_shear_thickness_coupling_k2_percent": 7.8, "largest_clamped_film_e31f_C_per_m2": 0.76, "largest_harvesting_figure_GPa": 4.6, "e_C_per_m2": {"e15": 0.13, "e24": 0.06, "e31": 0.11, "e32": 0.32, "e33": -1.0}, "d_pC_per_N": {"d15": 7.1, "d24": 2.9, "d31": 3.2, "d32": 7.9, "d33": -17.7}, "elastic_constants_GPa": {"C11": 96.8, "C12": 41.0, "C13": 29.8, "C22": 100, "C23": 34.3, "C33": 77.1, "C44": 19.3, "C55": 18.4, "C66": 29.2}}, "ground_state": {"method": "r²SCAN+rVV10", "program": "dft", "energy_above_hull_meV_per_atom": 78, "magnetic_order": "none"}, "notes_on_the_results": {"notes": ["The longitudinal e is largest in size along c, at −1.00 C/m². Of that, +0.31 comes from the electrons with the atoms held, and −1.31 from the atoms' shifts, to which the vibration at 222 cm⁻¹ (82% O and 12% S, by kinetic energy) gives −0.70.", "A plate's most nearly longitudinal thickness vibration has a coupling k² of up to 10.2%, with the plate's normal along c. Along it, the static permittivity with the cell held is 12.9, and the stiffness against stretching is 77 GPa. A shear thickness vibration's k² is up to 7.8%, with the normal along (x, y, z) = (0.00, 0.57, 0.82). Its motion is along (x, y, z) = (0.00, 0.81, −0.58), with an e of 0.53 C/m² in size and a stiffness at zero field of 26.0 GPa. The static permittivity along that normal is 14.3.", "In a film that its substrate holds in the plane, the transverse coefficient e₃₁,f, which is the charge on its faces for a stretch in the plane, is up to 0.76 C/m² in size, with the film's normal along c. With that normal, e₃₁,f is +0.76 C/m² for a stretch along (x, y, z) = (0.00, 1.00, 0.00), against +0.50 for one across that. Of the +0.76, −0.22 comes from the electrons with the atoms held, and +0.98 from the atoms' shifts. The harvesting figure e₃₁,f²/ε is up to 4.6 GPa, with the normal along c, where the film's relative permittivity is 14.4.", "In size, the largest longitudinal d is 17.7 pC/N, along c. The largest voltage coefficient g of a plate with electrodes on its faces, which is d over the free crystal's permittivity, both along its normal, is 131 mV m/N, along c. The largest shear coefficient of any cut is 20.3 pC/N in size, with the field along (x, y, z) = (0.00, 0.56, 0.83), and the shear in a plane that contains the field. The hydrostatic coefficient, which is the polarisation that an equal pressure on all sides gives, is 6.5 pC/N in size. For a field along the polar axis, in whichever sense gives the larger result, the least of the three principal strain coefficients is −7.9 pC/N."]}, "run_times": {"this_property": ["r²SCAN+rVV10 finite-difference Γ-point phonons with their ground state (8 atoms, 80 k-points): 44 s on 16 vCPUs (Intel Xeon).", "r²SCAN DFPT permittivity and Born charges with their ground state (8 atoms, 80 k-points, further k-points of its own for the field's response): 18 s on 16 vCPUs (Intel Xeon).", "r²SCAN+rVV10 single point with Berry-phase polarisation, 7 runs (8 atoms, 72 k-points): 9 to 12 s each on 4 vCPUs (Intel Xeon), summing to 78 s.", "Together these used 22 vCPU-minutes."]}}